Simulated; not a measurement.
{"formula": "Cu2HgSnSeS3", "space_group": "Cm", "property": "surface energy and work function", "of": {"face": "(0 0 1)", "terminations": ["half a plane of Cu, with 2 S at 1.14 Å beneath it as cut", "half a plane of Cu, with SeS at 1.27 Å beneath it as cut"]}, "method": {"name": "r²SCAN on a slab", "program": "dft", "known_error": "In our r²SCAN tests, work functions were 0.2 eV too low on average and up to 0.7 (37 faces of 16 crystals), and five elements' mean surface energies within 21% of measurement; compounds' are untested."}, "notes": ["The surface stress is rough: in our test on one face of a metal, it went from 0.8 to 1.9 N/m with the mesh and the thickness.", "The cut leaves half of one plane on each side, and a face that ends in a whole plane can have very different values.", "The cut breaks 9.4 Cu–S (2.29 to 2.30 Å) and 3.1 Cu–Se (2.45 Å) bonds per nm², for the two new faces together.", "The slab's two sides differ, so its energy and stress are their means, and any pair of numbers is in the order of the terminations.", "The slab is bare and stoichiometric. A learned potential (PET-OMat) chose its cut and starting positions, from which r²SCAN relaxed it, with its middle held. A reconstruction may have been missed, and no other thickness was tried.", "The values leave out spin–orbit coupling.", "The remaining notes are on the crystal's structure and ground state.", "r²SCAN puts Cu's and Ag's filled d levels too high, so such a compound's gap is typically 0.6 to 1.1 eV too narrow, and can close."], "caution": "Some of these results are doubtful; see the notes after them.", "values": {"mean_surface_energy_J_per_m2": 0.32, "work_function_eV": null, "mean_tensile_surface_stress_averaged_over_directions_N_per_m": -0.1, "outer_atoms_move_out_from_slab_middle_A": [{"Cu": -1.04}, {"Cu": -1.17}]}, "structure": {"cell": {"a": 7.993, "b": 7.996, "c": 6.811, "beta": 125.59}, "sites": [["Cu", "4b", 0, 0.2354, 0], ["Hg", "2a", 0.4927, 0, 0.4815], ["Sn", "2a", 0.9855, 0, 0.4834], ["Se", "2a", 0.3779, 0, 0.7762], ["S", "2a", 0.8892, 0, 0.7654], ["S", "4b", 0.351, 0.2607, 0.2053]], "relaxed_in": "r²SCAN", "starting_structure": "a calculated one from the Open Quantum Materials Database", "slab": {"atoms": 24, "thickness_A": 16.6, "surface_cell": {"a": 5.65, "b": 5.65, "gamma": 90.0}}}, "ground_state": {"method": "r²SCAN", "program": "dft", "energy_above_hull_meV_per_atom": 26, "magnetic_order": "none"}, "notes_on_the_results": {"notes": ["The crystal has next to no gap, but the slab has one of 0.38 eV, and its Fermi level is taken at the middle of that. So its levels are unreliable, and aren't given as values.", "Relaxing moves Cu atoms by up to 1.2 Å, so the values are of a face that has rearranged, and may no longer end as it was cut.", "The atoms of so soft a crystal can stay where the learned potential left them, with forces under the limit, so the outer atoms' moves are unsure."]}, "run_times": {"this_property": ["The learned potential PET-OMat, first guess at the structure, which DFT may not use (8 atoms): 12 s on 4 vCPUs (AMD EPYC).", "The learned potential PET-OMat, screening and relaxations of candidate slabs, 3 runs (at most 112 atoms): from 49 s (1 face) to 4.0 min (13 faces) on 16 vCPUs, summing to 5.7 min.", "r²SCAN relaxation in a fixed cell, 5 runs (cell with vacuum): from 99 s (24 atoms, 49 k-points, 5 steps) to 4.0 min (48 atoms, 24 k-points, 6 steps) on 16 vCPUs (AMD EPYC), summing to 12 min.", "r²SCAN single point, 10 runs: from 34 s (8 atoms, 1,200 k-points) to 3.5 min (48 atoms, 48 k-points, cell with vacuum) on 16 vCPUs (AMD EPYC), summing to 18 min.", "r²SCAN single point with band energies, 3 runs (cell with vacuum): from 2.2 min (24 atoms, 100 k-points, bands at 38 k-points) to 4.4 min (48 atoms, 48 k-points, bands at 17 k-points) on 16 vCPUs (AMD EPYC), summing to 11 min.", "Together these used 12 vCPU-hours.", "These runs were for 5 cuts of its faces together."]}}